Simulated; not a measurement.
{"fragment": "CN", "formula": "CN", "face": "W(110)", "about": "Part of a network of reactions for the thermal atomic layer deposition of W on itself. The slab was cut from the crystal at rev-vdW-DF2's lattice (a = 3.172 Å), and is 6.7 Å thick, with its lowest 50% of atoms held. In rev-vdW-DF2's tests of this slab with Cl, CO and an adatom, a finer k-mesh than the energies' moved an energy of adsorption by up to 0.04 eV (2.1%), a wider cell (where the site was the same) by 0.010 eV (0.5%), and more held layers by 0.02 eV (0.8%), where the percentages are of those energies' mean size.", "method": "Plane-wave PAW DFT. rev-vdW-DF2 made the structures and vibrations, from starts that learned potentials proposed, and r²SCAN+rVV10, optB88-vdW and RPBE are single points on those structures. optB88-vdW is close kin to rev-vdW-DF2, so their agreement shows little, and RPBE has no dispersion, so it binds large fragments too weakly. A star marks what is adsorbed. Each fragment is alone in its cell on a clean face, where a film that grows is crowded and rough. Energies are electronic, with no zero-point energy unless they say so. The slab is W64, with its lowest 32 atoms held, in a cell of 1.14 nm² by 22.5 Å, with a dipole correction. Its k-mesh is 3×3 for structures and 3×3 for energies, which are extrapolated from a Gaussian smearing of 0.2 eV. Each energy had a search for lower electronic states. rev-vdW-DF2's also tested for a magnet, and the other methods have spin only where it found one. Free molecules and solids were relaxed in rev-vdW-DF2 too, in cells and meshes of their own, and each method has one cutoff for them and the slab. Atoms count as bonded within 1.22 times the sum of their covalent radii plus 0.1 Å, and hollows of different stacking aren't told apart. Wavenumbers are with the slab held still, so by the reduced mass the stretch of a bond to one of its atoms is too low, by up to about half where that atom is much the lighter.", "search": "The learned potential PET-MAD relaxed 40 starts, which were made by docking it at random sites. It then tried 16 changes to the lowest. Another learned potential relaxed 48 more starts. DFT relaxed 2 of the proposed structures.", "known_errors": ["Against 9 binding energies of H, O and small molecules on Ru, Rh and Ir, derived from measurements, the mean absolute error was 0.33 eV (29% of the mean size) in rev-vdW-DF2, 0.49 (43%) in r²SCAN+rVV10, 0.33 (29%) in optB88-vdW and 0.29 (25%) in RPBE. In rev-vdW-DF2, all of them were too strong. RPBE's error is mostly that of NH₃ and two alkanes, which it binds too weakly or not at all. In rev-vdW-DF2, 7 differences between them of over 0.2 eV (0.61 on average) were 25% off, and 100% had the right sign. So rev-vdW-DF2 missed our pass mark (0.2 eV and 25%, with differences under 50% off and 85% right in sign). Trends between faces are barely tested. No measured case had a halogen, a precursor or a large ligand, or was on Mo or a compound.", "A random 75 early fragments were searched again, about three times as hard and from another seed. In rev-vdW-DF2 that found a state over 0.1 eV lower (3% of a mean formation energy) in 6 of them, by at most 0.8 eV. The larger ones among them had had about 50 to 65 starts on PET-MAD, where later ones have 112."], "formation_energy_eV": {"reaction": "CH4(g) + NH3(g) → CN* + 3.5 H2(g)", "rev-vdW-DF2": 0.27, "r²SCAN+rVV10": 0.26, "optB88-vdW": 0.31, "RPBE": 0.93, "range": "0.67 eV, 151% of their mean size (0.05 eV without RPBE)", "signs": "agree"}, "in_rev-vdW-DF2": {"bonded": "C to 3 W; N to 3 W", "bonds_to_the_slab_Å": {"C1–W(s)": [2.05, 2.23, 2.23], "N2–W(s)": [2.07, 2.25, 2.25]}, "own_bonds_Å": {"C1–N2": 1.32}, "bader_charge_e": -1.49, "bader_charges_e": {"C1": -0.19, "N2": -1.31}, "work_function_eV": {"clean": 5.02, "with_it": 5.07}, "d_band_centre_of_the_bonded_atoms_when_clean_eV": 0.0, "largest_move_of_a_slab_atom_Å": 0.12, "wavenumbers_cm-1": "328 401 413 448 508 1269", "poses_and_their_eV_above_it_on_the_structures_mesh": [["C to 3 W; N to 3 W", 0.0], ["C to 3 W; N to 2 W", 0.67]], "structure_Å": "C1 0.00 0.00 1.33; N2 -1.08 0.76 1.37; W(s) -1.48 -0.98 0.00; W(s) 1.34 -0.95 0.10; W(s) 0.43 1.73 0.00; W(s) -2.40 1.69 0.07"}, "run_times": ["a search for a fragment's poses with the learned potential PET-MAD (66 atoms): 65 s on 16 vCPUs (AMD EPYC).", "relaxations with a learned potential, and not DFT (66 atoms): 4 s on one shared H100.", "rev-vdW-DF2 relaxation of a slab, 3 runs (64 to 66 atoms): 78 to 146 s each on 16 vCPUs (AMD EPYC, Intel Xeon).", "rev-vdW-DF2 single point on a slab, with a search for lower electronic states, 3 runs (64 to 66 atoms): 35 to 337 s each on 16 vCPUs (AMD EPYC).", "r²SCAN+rVV10 single point on a slab, with a search for lower electronic states, 2 runs (64 to 66 atoms): 196 to 579 s each on 16 vCPUs (Intel Xeon).", "optB88-vdW single point on a slab, with a search for lower electronic states, 2 runs (64 to 66 atoms): 41 to 75 s each on 16 vCPUs (AMD EPYC).", "RPBE single point on a slab, with a search for lower electronic states, 2 runs (64 to 66 atoms): 36 to 123 s each on 16 vCPUs (AMD EPYC, Intel Xeon).", "rev-vdW-DF2 force constants of an adsorbate by finite differences in the DFT code (66 atoms): 428 s on 16 vCPUs (Intel Xeon)."]}